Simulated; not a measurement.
{"formula": "CaPd4ZnGa2", "space_group": "R-3m", "property": "electric field gradients and quadrupole couplings", "method": {"name": "r²SCAN", "program": "our DFT code", "known_error": "In our tests on 74 crystals, 83 quadrupole couplings of various elements lay typically 10% from the measured ones, and within 25% four times in five, though small ones can be far off."}, "notes": ["The gradients are for atoms at rest. Vzz is the tensor's principal value of largest size. A coupling is the size of eQVzz/h, for the isotope's tabulated quadrupole moment Q (Stone, IAEA, INDC(NDS)-0833, 2021). A site's number counts its element's sites in the structure's order."], "caution": "Some of these results are doubtful; see the notes after them.", "structure": {"cell": {"a": 4.305, "c": 25.128}, "sites": [["Ca", "3a", 0, 0, 0], ["Pd", "6c", 0, 0, 0.131], ["Pd", "6c", 0, 0, 0.4026], ["Zn", "3b", 0, 0, 0.5], ["Ga", "6c", 0, 0, 0.2411]], "relaxed_in": "r²SCAN", "starting_structure": "a calculated one from the Alexandria database"}, "values": {"sites": {"Ca": {"Vzz_1e21_V_per_m2": -1.88, "asymmetry": 0.0, "isotope": "43Ca", "quadrupole_coupling_size_MHz": 1.86, "highest_NQR_line_MHz": 0.398}, "Pd1": {"Vzz_1e21_V_per_m2": 2.0, "asymmetry": 0.0, "isotope": "105Pd", "quadrupole_coupling_size_MHz": 32.0, "highest_NQR_line_MHz": 9.59}, "Pd2": {"Vzz_1e21_V_per_m2": 3.71, "asymmetry": 0.0, "isotope": "105Pd", "quadrupole_coupling_size_MHz": 59.2, "highest_NQR_line_MHz": 17.7}, "Zn": {"Vzz_1e21_V_per_m2": -1.65, "asymmetry": 0.0, "isotope": "67Zn", "quadrupole_coupling_size_MHz": 4.86, "highest_NQR_line_MHz": 1.46}, "Ga": {"Vzz_1e21_V_per_m2": 7.1, "asymmetry": 0.0, "Vzz_axis": "along c (towards a neighbouring Pd)", "isotope": "69Ga", "quadrupole_coupling_size_MHz": 29.3, "highest_NQR_line_MHz": 14.7}}}, "ground_state": {"method": "r²SCAN", "program": "our DFT code", "energy_above_hull_meV_per_atom": 108, "magnetic_order": "none"}, "notes_on_the_results": {"notes": ["By Löwdin's projections, Ga's p orbital along the axis of Vzz holds 0.78 electrons, and the two across it 0.86 each on average. These counts move charge from anions to cations, so they compare only between sites with like neighbours, and to about 0.03 electron. In our tests an imbalance of under 0.2 electron followed the gradient poorly.", "The gradient at Pd1 and Pd2 is what is left of large parts that cancel. In our repeats of gradients over 0.3 × 10²¹ V/m² that passed our other checks, our DFT code's and VASP's sizes differed by over a quarter at 3 of 36 sites of Pd and 12 of 55 of Pt.", "At Ca, Pd1, Pd2 and Zn, a coarser mesh of k-points may change the gradient by up to a quarter, or by 0.04 × 10²¹ V/m² where it is small."]}, "run_times": {"this_property": ["Our DFT code, r²SCAN single point with electric field gradients (8 atoms, 3,200 k-points): 18 s on 16 vCPUs (AMD EPYC).", "Our DFT code, r²SCAN single point with electric field gradients (8 atoms, 1,350 k-points): 23 s on 4 vCPUs (AMD EPYC).", "Our DFT code, r²SCAN single point (8 atoms, 722 k-points): 28 s on 4 vCPUs (Intel Xeon).", "Together these used 8.2 vCPU-minutes."]}}